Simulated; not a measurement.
{"formula": "Rh2FeAl", "space_group": "Fm-3m", "property": "plasma frequency and Fermi velocity", "method": {"name": "r²SCAN", "program": "The DFT code and BoltzTraP2 26.3.1", "known_error": "In our tests on 28 metals, its plasma frequencies missed the measured ones by 13% in the median and were mostly too high, most of all in the magnets Fe and FeSn, at 1.7 and 2.6 times the measured."}, "notes": ["BoltzTraP2 interpolated the bands from 145 irreducible k-points. The sums over the Fermi surface are at 300 K, without spin–orbit coupling. The plasma frequency is Drude's, unscreened. All electrons are taken to have one mean free path λ, which isn't calculated. Correlations that make electrons heavier are left out.", "These are the figures of the magnetic order that is given, and can change much with that order.", "The remaining notes are on the crystal's structure and ground state.", "r²SCAN can give a metal moments that are too large, or that the real one lacks, and can choose the wrong order."], "structure": {"cell": {"a": 5.974}, "sites": [["Rh", "8c", 0.25, 0.25, 0.25], ["Fe", "4a", 0, 0, 0], ["Al", "4b", 0.5, 0.5, 0.5]], "relaxed_in": "r²SCAN", "starting_structure": "a calculated one from the Open Quantum Materials Database"}, "values": {"plasma_frequency_eV": 4.49, "rms_fermi_velocity_1e5_m_per_s": 3.08, "resistivity_times_mean_free_path_1e-16_ohm_m2": 14.5, "spin_polarisation_of_current_percent": 82}, "ground_state": {"method": "r²SCAN", "program": "dft", "energy_above_hull_meV_per_atom": 0, "magnetic_order": "ferromagnetic"}, "notes_on_the_results": {"notes": ["The mean plasma frequency is 4.29 eV for the majority spin and 1.34 eV for the minority spin, which add in squares. In these sums the two spins have 0.10 and 0.98 states per eV and atom, with root-mean-square velocities of 9.64 and 0.97 × 10⁵ m/s. With one relaxation time, the current's spin polarisation is 82%, in favour of the majority spin."]}, "run_times": {"this_property": ["r²SCAN single point with band energies, 3 runs (4 atoms, 16×16×16 k-mesh, spin-polarised): from 15 s (bands at 56 k-points) to 29 s (bands at 320 k-points) on 4 vCPUs (AMD EPYC), summing to 63 s.", "BoltzTraP2, band interpolation and Boltzmann transport, 2 runs (4 atoms): 14 s (7 bands, 56 irreducible k-points) and 15 s (8 bands, 145 irreducible k-points) on 4 vCPUs (AMD EPYC).", "Together these used 6.1 vCPU-minutes."]}}